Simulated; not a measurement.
{"material": "amorphous SiO₂/largely crystalline HfO₂ with an oxide layer of 50% Ga and 50% Po", "family": "dipole layers between amorphous silica and largely crystalline hafnia", "design": {"dopant": "Ga", "codopant": "Po", "share": 50}, "added_cations_1e14_per_cm2": {"Ga": 3.63, "Po": 3.63}, "method": "Learned potentials made this structure. NEP89 quenched the two films, and PET-MAD relaxed them, and then, with every mass set to 25 u, melted the middle of the stack at 5000 K, held it at 3200 K for 4.5 ps, cooled it to 1400 K in 9 ps and then to 100 K, and relaxed it. r²SCAN at 500 eV (PAW, Γ point, dipole correction) then relaxed it for up to 12 steps, towards 0.12 eV/Å. Atoms tagged 0 stayed where the potentials put them, and those tagged 2 moved as one body. The undoped stacks' and crystalline oxides' values were calculated beforehand in the DFT code, with the same PAW files. A threshold shift is the vacuum step of a blank, which is the same stack with a layer of HfO₂, less this stack's.", "check_against_measurements": "This method missed its check: for six elements, differences between mean shifts were 0.32 V off, where 0.25 was allowed and predicting no change gives 0.44. That supports a large change's direction, and not its size. The other quantities are unchecked. No measured shift was compared for Ga. No measured shift was compared for Po.", "limits": "There is no silicon channel, gate metal or fixed charge, and the layer was put at the interface by hand. The potentials have no explicit long-range electrostatics. PET-MAD's energies favour large dipoles more than r²SCAN's do, so it probably exaggerates differences between layers. The slab's free faces can set its gap. The melt's height is fixed by an assumed volume for each oxide, which the added thickness mostly repeats.", "note": "This is one small glass. Its step scatters from glass to glass by 0.6 to 1.2 V, depending on the layer, so only the mean of many is a prediction. A state's shares are as the DFT code divides it among the atoms, and another division would give other shares.", "zero_of_the_shifts": "The blank only adds HfO₂ to HfO₂, which should shift nothing, yet its vacuum step lies 0.26 ± 0.05 V from that of the stack with no layer, for an unknown cause. So the zero of these shifts is unsure by about that much, and those from the blank were mostly more negative than the measured ones.", "threshold_shift_of_all_cells_V": {"mean": -0.516, "standard_error": 0.066, "cells": 127, "mean_from_the_stack_with_no_layer": -0.252}, "r2SCAN": {"vacuum_step_hafnia_less_silica_eV": -0.937, "slab_gap_eV": 2.881, "highest_filled_state_shares": {"O": 0.95, "Si": 0.0, "Hf": 0.02, "Ga": 0.02, "Po": 0.01}, "lowest_empty_state_shares": {"O": 0.46, "Si": 0.01, "Hf": 0.01, "Ga": 0.01, "Po": 0.52}, "threshold_shift_V": -1.062, "largest_force_left_eV_per_angstrom": 0.088, "dopants": {"Ga": {"effective_coordination_number": 4.41, "oxygen_bond_angstrom": 1.88, "share_of_its_oxygens_on_Si": 0.24, "share_of_its_oxygens_on_Hf": 0.59}, "Po": {"effective_coordination_number": 3.73, "oxygen_bond_angstrom": 2.072, "share_of_its_oxygens_on_Si": 0.17, "share_of_its_oxygens_on_Hf": 0.42}}, "Si_O_Si_bridges": 43, "oxygens_on_one_Si": 10, "O_O_bonds": 0}, "HSE06_on_that_structure": {"vacuum_step_hafnia_less_silica_eV": -0.976, "slab_gap_eV": 3.907}, "structure_from_the_learned_potentials": {"cell_angstrom": [10.5, 10.5, 29.0], "elements": "O O O O Si O O Si O O O Si O O Si O O Si O O O O O O O O O O Si O Si O Si O O Si O Si O O O O Si O Si O O Si O O Si Si Si O O Si O O O O O Si Si O Si Si O Si Si Si O O O O O O O O O O O Hf Hf O Hf Hf O O O O O O O O O O O O O Hf O Hf O Hf O O O Hf O O O O Hf O O O O O Hf O Hf O Hf Hf Hf Hf Hf Hf Hf Hf O O O Hf Hf O O Hf O O O Hf O Hf O Ga O Po O O O O O Ga Ga Ga O Po O Po Po O O O O O", "tags": "1011110101001111001100110100100110001000100101010101011100000001010010011121111122212121112221212222221212111222111122121121111121221222222211121111111111111111111111", "positions_angstrom": [[1.217, 1.924, 9.817], [8.316, 8.392, 5.4], [8.477, 3.702, 16.49], [1.968, 7.258, 15.073], [1.74, 2.191, 11.327], [9.475, 4.734, 12.43], [6.318, 6.711, 5.222], [4.273, 3.625, 10.247], [1.421, 1.264, 5.476], [6.348, 1.229, 10.345], [6.534, 1.057, 5.9], [5.37, 5.598, 5.913], [4.084, 0.05, 10.304], [4.219, 5.1, 9.579], [9.396, 7.562, 10.674], [0.373, 2.67, 12.033], [9.181, 1.003, 5.542], [1.27, 0.757, 8.772], [10.467, 4.935, 17.661], [8.148, 2.539, 11.76], [0.269, 9.429, 5.676], [5.67, 9.144, 5.708], [4.046, 9.69, 15.496], [2.994, 7.398, 9.055], [2.613, 5.385, 7.516], [5.316, 7.856, 14.111], [7.86, 4.992, 8.078], [8.038, 2.604, 7.258], [5.065, 9.461, 14.257], [3.978, 0.631, 5.676], [2.709, 4.539, 6.132], [8.961, 6.207, 9.925], [3.333, 10.14, 11.67], [3.137, 3.019, 6.429], [5.168, 0.045, 7.974], [8.206, 8.943, 8.3], [1.418, 9.744, 9.358], [0.126, 0.5, 6.059], [1.202, 4.577, 5.54], [2.591, 0.856, 7.846], [2.972, 3.27, 11.181], [9.595, 8.329, 7.722], [6.825, 8.054, 5.983], [4.355, 9.972, 12.891], [2.78, 1.459, 6.345], [4.45, 2.441, 9.133], [8.992, 4.563, 5.738], [9.858, 4.534, 16.117], [10.44, 6.802, 5.748], [5.669, 3.662, 11.115], [10.389, 5.257, 6.221], [1.916, 8.309, 9.959], [3.793, 6.082, 8.357], [0.514, 7.615, 10.378], [9.535, 3.71, 9.92], [6.552, 2.335, 11.557], [3.939, 5.173, 5.244], [8.042, 10.459, 7.735], [7.034, 8.044, 7.612], [0.086, 0.824, 7.671], [4.993, 6.322, 7.314], [9.786, 8.22, 6.106], [7.77, 4.099, 6.728], [8.462, 8.746, 9.909], [9.235, 4.966, 8.947], [5.043, 0.926, 9.367], [6.305, 4.276, 6.07], [5.329, 0.082, 6.351], [9.507, 3.446, 11.539], [7.97, 1.132, 6.623], [10.423, 5.112, 7.855], [2.694, 8.68, 11.358], [5.967, 1.985, 13.038], [2.013, 3.428, 19.533], [5.812, 7.048, 23.724], [7.249, 7.12, 20.328], [4.681, 3.69, 20.123], [7.214, 3.546, 20.04], [1.958, 1.302, 17.735], [6.569, 10.029, 14.358], [8.574, 1.797, 21.962], [1.854, 8.794, 23.35], [4.441, 0.045, 22.251], [7.463, 1.573, 18.548], [9.688, 3.547, 22.251], [6.259, 5.341, 19.703], [5.853, 5.291, 21.768], [6.056, 1.886, 15.755], [6.374, 7.049, 17.997], [8.073, 5.358, 18.569], [8.254, 7.043, 23.777], [3.002, 0.044, 23.775], [3.326, 5.295, 21.963], [2.063, 0.031, 19.994], [0.561, 7.046, 23.722], [7.473, 9.301, 18.846], [5.812, 3.544, 23.726], [0.604, 8.793, 21.766], [3.002, 3.544, 23.778], [1.854, 5.294, 23.35], [8.253, 0.044, 23.775], [7.106, 8.793, 23.352], [0.374, 3.476, 15.411], [1.855, 1.792, 23.351], [1.883, 7.2, 19.803], [0.603, 5.295, 21.764], [9.95, 0.048, 20.036], [0.74, 8.828, 19.568], [4.683, 6.852, 20.119], [3.325, 1.796, 21.962], [8.576, 8.794, 21.962], [8.574, 5.295, 21.961], [8.427, 7.338, 18.725], [10.037, 3.566, 20.074], [5.473, 4.476, 17.92], [8.509, 0.148, 16.206], [8.253, 3.546, 23.778], [5.852, 1.786, 21.769], [2.173, 9.053, 15.806], [0.602, 1.786, 21.767], [3.393, 0.078, 18.539], [3.127, 2.182, 14.396], [7.105, 1.793, 23.353], [5.85, 8.583, 19.679], [1.743, 2.069, 15.807], [0.987, 5.239, 19.47], [0.869, 1.778, 19.571], [8.633, 3.386, 18.553], [4.44, 3.546, 22.255], [5.86, 2.007, 19.688], [3.002, 7.044, 23.776], [5.853, 8.792, 21.768], [1.223, 0.143, 15.276], [9.691, 0.045, 22.249], [7.105, 5.294, 23.353], [3.325, 8.794, 21.961], [0.562, 3.546, 23.72], [4.44, 7.046, 22.252], [5.812, 0.046, 23.724], [0.561, 0.045, 23.722], [9.99, 1.852, 18.1], [8.848, 0.114, 18.128], [4.969, 0.044, 20.074], [9.691, 7.045, 22.249], [2.245, 0.798, 11.98], [8.892, 6.075, 13.447], [4.977, 4.36, 14.982], [7.638, 1.22, 14.758], [4.392, 1.861, 18.326], [9.499, 5.827, 15.189], [9.954, 7.022, 20.044], [4.298, 8.72, 18.37], [9.018, 7.51, 12.248], [3.407, 7.119, 18.724], [3.59, 3.692, 18.346], [4.861, 2.569, 14.511], [1.956, 9.055, 17.781], [6.148, 5.594, 16.342], [7.028, 5.77, 13.683], [5.597, 6.61, 12.543], [2.988, 5.354, 15.056], [3.888, 5.732, 13.024], [4.25, 6.451, 16.29], [2.777, 5.454, 18.413], [2.884, 3.605, 16.62], [9.836, 8.734, 18.061]]}, "structure_after_r2SCAN": {"cell_angstrom": [10.5, 10.5, 29.0], "elements": "O O O O Si O O Si O O O Si O O Si O O Si O O O O O O O O O O Si O Si O Si O O Si O Si O O O O Si O Si O O Si O O Si Si Si O O Si O O O O O Si Si O Si Si O Si Si Si O O O O O O O O O O O Hf Hf O Hf Hf O O O O O O O O O O O O O Hf O Hf O Hf O O O Hf O O O O Hf O O O O O Hf O Hf O Hf Hf Hf Hf Hf Hf Hf Hf O O O Hf Hf O O Hf O O O Hf O Hf O Ga O Po O O O O O Ga Ga Ga O Po O Po Po O O O O O", "tags": "1011110101001111001100110100100110001000100101010101011100000001010010011121111122212121112221212222221212111222111122121121111121221222222211121111111111111111111111", "positions_angstrom": [[1.22, 1.955, 9.781], [8.316, 8.392, 5.4], [8.774, 3.529, 16.102], [2.082, 7.183, 14.868], [1.768, 2.211, 11.285], [9.409, 4.731, 12.371], [6.318, 6.711, 5.222], [4.334, 3.626, 10.209], [1.421, 1.264, 5.476], [6.404, 1.211, 10.232], [6.534, 1.057, 5.9], [5.37, 5.598, 5.913], [4.07, 0.13, 10.273], [4.238, 5.117, 9.582], [9.448, 7.584, 10.618], [0.431, 2.741, 12.004], [9.181, 1.003, 5.542], [1.27, 0.757, 8.772], [10.67, 4.849, 17.348], [8.223, 2.467, 11.684], [0.269, 9.429, 5.676], [5.67, 9.144, 5.708], [4.089, 9.719, 15.413], [3.03, 7.416, 9.031], [2.613, 5.385, 7.516], [5.182, 7.862, 13.892], [7.86, 4.992, 8.078], [8.038, 2.604, 7.258], [5.076, 9.469, 14.144], [3.978, 0.631, 5.676], [2.709, 4.539, 6.132], [8.963, 6.22, 9.913], [3.318, 10.181, 11.621], [3.137, 3.019, 6.429], [5.168, 0.045, 7.974], [8.206, 8.943, 8.3], [1.424, 9.751, 9.355], [0.126, 0.5, 6.059], [1.202, 4.577, 5.54], [2.591, 0.856, 7.846], [3.044, 3.23, 11.134], [9.595, 8.329, 7.722], [6.825, 8.054, 5.983], [4.343, 10.067, 12.831], [2.78, 1.459, 6.345], [4.492, 2.473, 9.06], [8.992, 4.563, 5.738], [10.065, 4.506, 15.803], [10.44, 6.802, 5.748], [5.762, 3.648, 11.016], [10.389, 5.257, 6.221], [1.947, 8.315, 9.928], [3.793, 6.082, 8.357], [0.557, 7.589, 10.298], [9.554, 3.707, 9.888], [6.624, 2.304, 11.446], [3.939, 5.173, 5.244], [8.042, 10.459, 7.735], [7.034, 8.044, 7.612], [0.086, 0.824, 7.671], [4.993, 6.322, 7.314], [9.786, 8.22, 6.106], [7.77, 4.099, 6.728], [8.481, 8.764, 9.9], [9.235, 4.966, 8.947], [5.055, 0.956, 9.324], [6.305, 4.276, 6.07], [5.329, 0.082, 6.351], [9.535, 3.441, 11.499], [7.97, 1.132, 6.623], [10.423, 5.112, 7.855], [2.738, 8.693, 11.314], [6.038, 1.905, 12.891], [2.296, 3.324, 19.211], [6.123, 6.933, 23.34], [7.529, 6.98, 19.882], [4.984, 3.565, 19.761], [7.518, 3.427, 19.661], [2.252, 1.216, 17.368], [6.614, 9.936, 14.197], [8.886, 1.681, 21.578], [2.166, 8.678, 22.967], [4.752, -0.071, 21.867], [7.777, 1.471, 18.18], [9.999, 3.431, 21.867], [6.551, 5.192, 19.369], [6.164, 5.176, 21.384], [6.224, 1.85, 15.572], [6.738, 7.186, 17.433], [8.235, 5.253, 18.081], [8.565, 6.927, 23.393], [3.313, -0.071, 23.391], [3.637, 5.18, 21.579], [2.396, -0.064, 19.602], [0.872, 6.931, 23.339], [7.831, 9.218, 18.581], [6.123, 3.429, 23.342], [0.915, 8.677, 21.382], [3.314, 3.429, 23.394], [2.165, 5.179, 22.966], [8.564, -0.072, 23.391], [7.418, 8.678, 22.968], [0.685, 3.618, 15.03], [2.166, 1.677, 22.967], [2.2, 7.112, 19.448], [0.914, 5.18, 21.38], [10.274, -0.05, 19.65], [1.042, 8.719, 19.209], [4.998, 6.715, 19.694], [3.636, 1.68, 21.578], [8.888, 8.678, 21.578], [8.885, 5.18, 21.577], [8.718, 7.227, 18.292], [10.319, 3.468, 19.697], [5.665, 4.487, 17.592], [8.669, -0.012, 15.872], [8.564, 3.43, 23.394], [6.164, 1.671, 21.385], [2.181, 9.026, 15.51], [0.913, 1.67, 21.383], [3.703, -0.027, 18.111], [3.27, 2.103, 14.124], [7.416, 1.677, 22.969], [6.152, 8.482, 19.276], [1.881, 2.034, 15.51], [1.251, 5.157, 19.154], [1.184, 1.661, 19.198], [8.931, 3.288, 18.176], [4.751, 3.43, 21.871], [6.162, 1.874, 19.308], [3.314, 6.928, 23.392], [6.164, 8.677, 21.384], [1.256, 0.147, 14.981], [10.002, -0.07, 21.865], [7.416, 5.179, 22.969], [3.636, 8.679, 21.577], [0.873, 3.431, 23.336], [4.751, 6.931, 21.868], [6.124, -0.07, 23.34], [0.872, -0.071, 23.339], [10.307, 1.754, 17.697], [9.154, 0.007, 17.769], [5.29, -0.064, 19.663], [10.002, 6.93, 21.865], [2.171, 0.778, 11.909], [8.932, 6.155, 13.326], [5.135, 4.359, 14.656], [7.727, 1.1, 14.533], [4.68, 1.781, 17.962], [9.546, 5.864, 15.044], [10.245, 6.887, 19.644], [4.548, 8.601, 18.034], [9.144, 7.59, 12.197], [3.699, 6.977, 18.316], [3.852, 3.591, 18.033], [4.987, 2.552, 14.364], [2.187, 8.996, 17.454], [6.343, 5.612, 16.043], [7.052, 5.955, 13.466], [5.594, 6.697, 12.324], [3.15, 5.299, 14.853], [3.962, 5.718, 12.739], [4.423, 6.422, 16.071], [2.983, 5.338, 18.048], [3.123, 3.522, 16.301], [10.14, 8.628, 17.663]]}, "run_times": ["melt and quench of 2 cells with the learned potential PET-MAD, 64 runs (166 atoms): 2,006 to 6,921 s each on 4 vCPUs (AMD EPYC, Intel Xeon).", "r²SCAN relaxation, 128 runs (166 atoms): 451 to 1,874 s each on 16 vCPUs (AMD EPYC, Intel Xeon).", "HSE06 single point, 4 runs (166 atoms): 658 to 1,834 s each on 16 vCPUs (AMD EPYC, Intel Xeon)."]}